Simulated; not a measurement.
{"material": "Fm-3m YH₂(111) on Fm-3m Rh₂P(110)", "family": "joints between two conductors", "design": {"substrate": "Rh2P", "film": "YH2", "fit": 1}, "method": "One abrupt interface between two stoichiometric slabs in vacuum, at 0 K, with the film strained to the substrate. Indices are on the axes of each space group's standard setting. Each crystal was relaxed beforehand in r²SCAN+rVV10 in VASP. The learned potential PET-MAD ranked its faces and endings, and with D3 chose the arrangement, and but for magnetic metals and some other magnets set the film's thinning and inner displacements and each slab's far face, which DFT holds as they are. r²SCAN+rVV10 in our DFT code (PAW, 480 eV, dipole correction) relaxed up to 6 Å on each side of the interface, and the same atoms of each slab alone, for up to three pairs of endings. The values are those of the pair with the highest work of separation less the cost of its two cuts, which is the potential's less what the bare slabs gain in DFT.", "check_against_measurements": {"summary": "The works were compared with published values for 30 pairs. The 6 pairs of solid elements, whose values rest on estimated surface energies, were 0.27 J/m² off (root mean square), but the 24 of a metal on a carbide, nitride or boride, mostly measured as liquid drops and then raised by 28% (the median by which the solid metals' calculated surface energies exceed their liquids' measured surface tensions), were 1.3 J/m² too high on average, and their differences hardly beat predicting none (1.15 against 1.26 J/m²). The work functions of 41 faces, nearly all of elements, were 0.31 eV off, and 0.11 eV too low on average. Works between other compounds, and the distance, are unchecked. About a fifth of the library was added after this comparison: most of its magnets, ordered alloys and semimetals, every crystal of over 24 atoms, and those with Pr, Nd or a noble gas.", "properties": {"work of separation": {"bar": "missed, with an error in a change of 1.18 J/m², against a bar of 0.45 and 1.44 for predicting no change", "least_change_taken_as_resolved": "1.45 J/m²"}, "contact potential": {"bar": "missed, with an error in a change of 0.41 eV, against a bar of 0.30 and 0.82 for predicting no change", "least_change_taken_as_resolved": "0.45 eV"}}}, "warnings": ["Nothing tests how far the two crystals would react in time, or whether this interface could be grown. Other faces, endings or oxygen contents can give very different values."], "caution": "Some of these results are doubtful; see the notes after them.", "substrate": {"formula": "Rh2P", "space_group": "Fm-3m", "lattice_lengths_A": [5.498, 5.498, 5.498], "face": "(110)", "cells_in_the_ending": 1, "outer_planes_before_relaxing": "Rh₂P, Rh₂P at 1.9 Å", "on_the_relaxed_bare_face": "each element's outermost atom lies at a depth of 0.0 Å for P and 0.0 Å for Rh", "bare_work_function_eV": 4.91}, "film": {"formula": "YH2", "space_group": "Fm-3m", "lattice_lengths_A": [5.192, 5.192, 5.192], "face": "(111)", "cells_in_the_ending": 1, "outer_planes_before_relaxing": "H, Y at 0.7 Å, H at 1.5 Å, H at 3.0 Å", "on_the_relaxed_bare_face": "each element's outermost atom lies at a depth of 0.0 Å for H and 1.0 Å for Y", "note": "The lattice lengths are the unstrained crystal's, and the bare levels the strained film's.", "bare_work_function_eV": 2.93}, "fit": "11 cells of YH₂(111) on 6 of Rh₂P(110), with [2-31] along [1-1-1], in 128.2 Å² and 240 atoms; the film is strained by +3.2% and −3.2% in the plane and +0.1% along its normal", "values": {"work_of_separation_J_per_m2": 2.41, "shortest_distance_across_A": 1.71, "contact_potential_eV": -1.98}, "standard_errors": {}, "definitions": {"work_of_separation_J_per_m2": "The energy to part the interface into two relaxed slabs, with the film still strained.", "shortest_distance_across_A": "The shortest distance between an atom of the substrate and one of the film.", "contact_potential_eV": "The film's work function less the substrate's, on the bare faces that join."}, "search": ["the learned potential PET-MAD, with D3's dispersion, relaxed 32 placings, and has a work of separation of 2.61 J/m² for this one", "Rh₂P ends, before relaxing and in one cell of its face, in Rh₂P, Rh₂P at 1.9 Å", "YH₂ ends, before relaxing and in one cell of its face, in H, Y at 0.7 Å, H at 1.5 Å, H at 3.0 Å"], "other_endings": [], "bonding": "shortest distance across 1.71 Å (H–Rh, the film's atom first); contacts within 1.17 times their covalent radii and 0.7 Å of both atoms' shortest: H–Rh 4.7 per nm² at 1.71–1.86 Å, Y–Rh 7.0 per nm² at 2.66–3.31 Å, Y–P 7.8 per nm² at 2.77–3.45 Å", "structure": {"cell_A": [[7.775, 5.498, 0.0], [-7.775, 10.996, 0.0], [0.0, 0.0, 35.84]], "symbols": "Rh Rh P Rh Rh P Rh Rh P Rh Rh P Rh Rh P Rh Rh P Rh Rh P Rh Rh P Rh Rh P Rh Rh P Rh Rh P Rh Rh P Rh Rh P Rh Rh P Rh Rh P Rh Rh P Rh Rh P Rh Rh P Rh Rh P Rh Rh P Rh Rh P Rh Rh P Rh Rh P Rh Rh P Rh Rh P Rh Rh P Rh Rh P Rh Rh P Rh Rh P Rh Rh P Rh Rh P Rh Rh P Rh Rh P Rh Rh P Rh Rh P Rh Rh P H Y H H Y H H Y H H Y H H Y H H Y H H Y H H Y H H Y H H Y H H Y H H Y H H Y H H Y H H Y H H Y H H Y H H Y H H Y H H Y H H Y H H Y H H Y H H Y H H Y H H Y H H Y H H Y H H Y H H Y H H Y H H Y H H Y H H Y H H Y H H Y H H Y H H Y H H Y H H Y H H Y H H Y H H Y H H Y H", "substrate_atoms": 108, "positions_from_the_learned_potential_A": [[0.0, 9.62, 6.92], [-3.89, 6.87, 6.92], [-1.94, 8.25, 6.94], [-1.94, 6.87, 8.83], [-1.94, 9.63, 8.83], [-3.89, 5.5, 8.79], [-3.89, 9.62, 10.74], [-0.0, 6.87, 10.74], [-1.94, 8.25, 10.75], [-1.95, 6.87, 12.68], [-1.94, 9.62, 12.67], [3.87, 11.0, 12.64], [-3.85, 9.64, 14.63], [-3.94, 6.92, 14.54], [-1.95, 8.26, 14.63], [-2.0, 6.82, 16.47], [-1.89, 9.61, 16.64], [3.85, 11.03, 16.36], [0.0, 15.12, 6.92], [-3.89, 12.37, 6.92], [-1.94, 13.75, 6.94], [-1.94, 12.36, 8.83], [5.83, 4.13, 8.83], [-3.89, 11.0, 8.79], [3.89, 4.13, 10.74], [-0.0, 12.37, 10.74], [-1.94, 13.75, 10.75], [-1.93, 12.37, 12.65], [-1.93, 15.12, 12.68], [-3.87, 11.0, 12.68], [3.9, 4.11, 14.58], [-3.8, 12.39, 14.6], [-1.92, 13.76, 14.62], [-1.83, 12.39, 16.61], [5.8, 4.18, 16.59], [-3.8, 11.06, 16.51], [3.89, 4.12, 6.92], [-0.0, 1.38, 6.92], [1.95, 2.75, 6.94], [-5.83, 12.36, 8.83], [1.94, 4.13, 8.83], [0.0, 0.0, 8.79], [0.0, 4.13, 10.74], [-3.89, 12.37, 10.74], [1.94, 2.75, 10.75], [-5.83, 12.36, 12.7], [1.94, 4.11, 12.68], [7.77, 5.5, 12.69], [0.0, 4.11, 14.6], [-0.05, 1.37, 14.66], [1.94, 2.71, 14.6], [-5.78, 12.3, 16.47], [1.97, 4.07, 16.48], [7.74, 5.48, 16.58], [3.89, 9.62, 6.92], [-0.0, 6.87, 6.92], [1.95, 8.25, 6.94], [1.94, 6.87, 8.83], [1.94, 9.63, 8.83], [0.0, 5.5, 8.79], [0.0, 9.62, 10.74], [3.89, 6.87, 10.74], [1.94, 8.25, 10.75], [1.95, 6.87, 12.7], [1.93, 9.61, 12.66], [-0.0, 5.5, 12.68], [0.01, 9.59, 14.57], [-0.01, 6.87, 14.62], [1.93, 8.21, 14.68], [1.91, 6.78, 16.62], [1.95, 9.66, 16.64], [-0.02, 5.46, 16.57], [-3.89, 9.62, 6.92], [-0.0, 12.37, 6.92], [-5.83, 8.25, 6.94], [1.94, 12.36, 8.83], [-5.83, 9.63, 8.83], [0.0, 11.0, 8.79], [0.0, 15.12, 10.74], [-3.89, 6.87, 10.74], [-5.83, 8.25, 10.75], [1.94, 12.38, 12.64], [-5.82, 9.63, 12.69], [0.01, 11.0, 12.63], [0.0, 15.12, 14.63], [0.02, 12.41, 14.52], [-5.83, 8.3, 14.63], [1.9, 12.39, 16.58], [-5.81, 9.67, 16.61], [0.04, 11.01, 16.31], [0.0, 4.12, 6.92], [3.89, 6.87, 6.92], [-1.94, 2.75, 6.94], [5.83, 6.87, 8.83], [-1.94, 4.13, 8.83], [3.89, 5.5, 8.79], [3.89, 9.62, 10.74], [-0.0, 1.37, 10.74], [-1.94, 2.75, 10.75], [5.82, 6.87, 12.69], [-1.96, 4.12, 12.69], [3.88, 5.5, 12.68], [3.82, 9.6, 14.57], [3.89, 6.87, 14.65], [5.82, 8.24, 14.62], [5.81, 6.95, 16.71], [-2.0, 4.21, 16.45], [3.85, 5.45, 16.51], [3.41, 6.17, 28.92], [1.97, 4.66, 27.99], [1.23, 6.65, 27.32], [1.95, 4.65, 25.79], [1.21, 6.64, 25.02], [3.3, 6.13, 24.28], [1.18, 6.64, 22.78], [3.28, 6.13, 22.08], [1.82, 4.61, 21.35], [3.39, 6.2, 19.85], [1.79, 4.69, 19.1], [1.11, 6.67, 19.89], [4.12, 9.67, 28.92], [2.68, 8.16, 27.99], [1.93, 10.15, 27.32], [2.66, 8.15, 25.79], [1.92, 10.14, 25.02], [4.0, 9.63, 24.28], [1.89, 10.13, 22.77], [3.98, 9.62, 22.04], [2.54, 8.12, 21.29], [3.96, 9.5, 19.77], [2.56, 8.02, 18.97], [1.83, 9.98, 18.38], [-0.12, 5.17, 28.92], [-1.56, 3.66, 27.99], [-2.31, 5.65, 27.32], [-1.58, 3.65, 25.79], [-2.33, 5.64, 25.02], [-0.24, 5.13, 24.28], [-2.35, 5.65, 22.77], [-0.27, 5.14, 22.08], [-1.7, 3.62, 21.33], [-0.26, 5.08, 19.84], [-1.64, 3.59, 19.04], [-2.38, 5.63, 19.73], [1.29, 12.17, 28.92], [-0.15, 10.66, 27.99], [-0.89, 12.65, 27.32], [-0.17, 10.65, 25.79], [-0.91, 12.64, 25.02], [1.18, 12.13, 24.28], [-0.93, 12.61, 22.77], [1.16, 12.13, 22.0], [-0.29, 10.63, 21.28], [1.17, 12.2, 19.76], [-0.26, 10.68, 19.04], [-1.3, 12.58, 18.24], [-2.95, 7.67, 28.92], [3.39, 11.66, 27.99], [-5.14, 8.15, 27.32], [3.36, 11.65, 25.79], [-5.15, 8.14, 25.02], [-3.07, 7.63, 24.28], [-5.17, 8.14, 22.76], [-3.09, 7.64, 22.01], [3.26, 11.6, 21.27], [-3.17, 7.72, 19.77], [3.34, 11.54, 19.04], [-5.45, 8.21, 17.72], [0.58, 8.67, 28.92], [-0.85, 7.16, 27.99], [-1.6, 9.15, 27.32], [-0.88, 7.15, 25.79], [-1.62, 9.14, 25.02], [0.47, 8.63, 24.28], [-1.64, 9.14, 22.76], [0.44, 8.63, 22.01], [-1.02, 7.13, 21.26], [0.39, 8.72, 19.78], [-0.92, 7.12, 18.96], [-1.75, 9.2, 18.29], [-1.54, 14.67, 28.92], [-2.97, 13.16, 27.99], [4.05, 4.15, 27.32], [-3.0, 13.15, 25.79], [4.04, 4.14, 25.02], [-1.65, 14.62, 24.28], [4.01, 4.12, 22.77], [-1.66, 14.57, 22.03], [-3.18, 13.1, 21.22], [-1.76, 14.41, 19.8], [-3.39, 13.17, 18.89], [3.84, 4.11, 19.69], [-5.78, 10.17, 28.92], [0.56, 14.16, 27.99], [-0.19, 16.14, 27.32], [0.54, 14.15, 25.79], [-0.21, 16.13, 25.02], [-5.89, 10.13, 24.28], [-0.23, 16.1, 22.76], [-5.93, 10.09, 22.01], [0.37, 14.09, 21.22], [-5.97, 9.88, 19.8], [0.25, 14.15, 18.78], [-0.34, 16.03, 19.73], [-2.24, 11.17, 28.92], [-3.68, 9.66, 27.99], [-4.43, 11.65, 27.32], [-3.7, 9.65, 25.79], [-4.45, 11.64, 25.02], [-2.36, 11.13, 24.28], [-4.49, 11.62, 22.76], [-2.38, 11.12, 22.02], [-3.85, 9.62, 21.26], [-2.39, 11.13, 19.8], [-3.9, 9.65, 19.0], [-4.66, 11.58, 19.69], [-0.83, 1.67, 28.92], [5.51, 5.66, 27.99], [4.76, 7.65, 27.32], [5.48, 5.65, 25.79], [4.74, 7.64, 25.02], [-0.94, 1.63, 24.28], [4.71, 7.64, 22.79], [-0.99, 1.63, 22.1], [5.36, 5.57, 21.37], [-1.05, 1.64, 19.91], [5.39, 5.49, 19.14], [4.93, 7.46, 18.14], [2.7, 2.67, 28.92], [1.27, 1.16, 27.99], [0.52, 3.15, 27.32], [1.24, 1.15, 25.79], [0.5, 3.14, 25.02], [2.59, 2.63, 24.28], [0.47, 3.14, 22.79], [2.55, 2.62, 22.06], [1.09, 1.12, 21.31], [2.37, 2.65, 19.83], [1.01, 1.12, 19.05], [0.38, 3.12, 18.88]], "relaxed_positions_A": [[0.0, 9.62, 6.92], [-3.89, 6.87, 6.92], [-1.94, 8.25, 6.94], [-1.94, 6.87, 8.83], [-1.94, 9.63, 8.83], [-3.89, 5.5, 8.79], [-3.89, 9.62, 10.74], [-0.0, 6.87, 10.74], [-1.94, 8.25, 10.75], [-1.94, 6.88, 12.69], [-1.95, 9.62, 12.69], [3.88, 11.0, 12.65], [-3.85, 9.63, 14.67], [-3.95, 6.91, 14.56], [-1.95, 8.26, 14.66], [-2.03, 6.83, 16.52], [-1.88, 9.63, 16.7], [3.84, 11.01, 16.37], [0.0, 15.12, 6.92], [-3.89, 12.37, 6.92], [-1.94, 13.75, 6.94], [-1.94, 12.36, 8.83], [5.83, 4.13, 8.83], [-3.89, 11.0, 8.79], [3.89, 4.13, 10.74], [-0.0, 12.37, 10.74], [-1.94, 13.75, 10.75], [-1.94, 12.37, 12.66], [-1.93, 15.12, 12.69], [-3.88, 10.99, 12.69], [3.9, 4.11, 14.61], [-3.8, 12.39, 14.63], [-1.91, 13.76, 14.62], [-1.85, 12.41, 16.62], [5.78, 4.17, 16.63], [-3.79, 11.04, 16.51], [3.89, 4.12, 6.92], [-0.0, 1.38, 6.92], [1.95, 2.75, 6.94], [-5.83, 12.36, 8.83], [1.94, 4.13, 8.83], [0.0, 0.0, 8.79], [0.0, 4.13, 10.74], [-3.89, 12.37, 10.74], [1.94, 2.75, 10.75], [-5.83, 12.36, 12.72], [1.94, 4.12, 12.68], [7.77, 5.5, 12.7], [0.0, 4.11, 14.64], [-0.07, 1.37, 14.69], [1.93, 2.71, 14.59], [-5.78, 12.28, 16.46], [1.98, 4.06, 16.52], [7.72, 5.47, 16.59], [3.89, 9.62, 6.92], [-0.0, 6.87, 6.92], [1.95, 8.25, 6.94], [1.94, 6.87, 8.83], [1.94, 9.63, 8.83], [0.0, 5.5, 8.79], [0.0, 9.62, 10.74], [3.89, 6.87, 10.74], [1.94, 8.25, 10.75], [1.95, 6.87, 12.71], [1.94, 9.62, 12.67], [0.0, 5.5, 12.7], [0.01, 9.59, 14.59], [-0.01, 6.88, 14.66], [1.93, 8.22, 14.68], [1.91, 6.76, 16.65], [1.94, 9.63, 16.67], [-0.04, 5.5, 16.55], [-3.89, 9.62, 6.92], [-0.0, 12.37, 6.92], [-5.83, 8.25, 6.94], [1.94, 12.36, 8.83], [-5.83, 9.63, 8.83], [0.0, 11.0, 8.79], [0.0, 15.12, 10.74], [-3.89, 6.87, 10.74], [-5.83, 8.25, 10.75], [1.94, 12.38, 12.65], [-5.83, 9.62, 12.71], [0.01, 10.99, 12.64], [0.01, 15.12, 14.68], [0.03, 12.41, 14.55], [-5.82, 8.3, 14.68], [1.9, 12.38, 16.63], [-5.81, 9.69, 16.72], [0.05, 11.01, 16.32], [0.0, 4.12, 6.92], [3.89, 6.87, 6.92], [-1.94, 2.75, 6.94], [5.83, 6.87, 8.83], [-1.94, 4.13, 8.83], [3.89, 5.5, 8.79], [3.89, 9.62, 10.74], [-0.0, 1.37, 10.74], [-1.94, 2.75, 10.75], [5.82, 6.88, 12.7], [-1.95, 4.13, 12.7], [3.89, 5.51, 12.69], [3.83, 9.6, 14.59], [3.9, 6.88, 14.69], [5.82, 8.26, 14.63], [5.84, 6.95, 16.76], [-1.99, 4.22, 16.48], [3.85, 5.46, 16.51], [3.44, 6.18, 28.94], [2.0, 4.67, 28.0], [1.25, 6.66, 27.33], [1.97, 4.66, 25.81], [1.23, 6.65, 25.04], [3.32, 6.14, 24.29], [1.21, 6.66, 22.8], [3.31, 6.15, 22.11], [1.85, 4.61, 21.34], [3.42, 6.19, 19.87], [1.83, 4.68, 19.11], [1.18, 6.67, 19.93], [4.14, 9.68, 28.94], [2.71, 8.16, 28.0], [1.96, 10.15, 27.33], [2.68, 8.16, 25.81], [1.94, 10.14, 25.04], [4.03, 9.63, 24.29], [1.93, 10.16, 22.79], [3.99, 9.6, 22.08], [2.57, 8.12, 21.29], [4.0, 9.54, 19.8], [2.61, 8.05, 19.01], [1.85, 9.99, 18.43], [-0.1, 5.18, 28.94], [-1.54, 3.67, 28.0], [-2.28, 5.66, 27.33], [-1.56, 3.66, 25.81], [-2.3, 5.65, 25.04], [-0.21, 5.14, 24.29], [-2.33, 5.67, 22.78], [-0.24, 5.14, 22.12], [-1.68, 3.63, 21.32], [-0.21, 5.08, 19.83], [-1.61, 3.59, 19.06], [-2.32, 5.64, 19.64], [1.32, 12.18, 28.94], [-0.12, 10.66, 28.0], [-0.87, 12.65, 27.33], [-0.15, 10.66, 25.81], [-0.89, 12.64, 25.04], [1.2, 12.13, 24.29], [-0.9, 12.61, 22.78], [1.18, 12.14, 22.03], [-0.28, 10.65, 21.28], [1.2, 12.2, 19.77], [-0.24, 10.68, 19.05], [-1.25, 12.58, 18.28], [-2.93, 7.68, 28.94], [3.41, 11.66, 28.0], [-5.11, 8.15, 27.33], [3.39, 11.66, 25.81], [-5.13, 8.14, 25.04], [-3.04, 7.63, 24.29], [-5.14, 8.13, 22.78], [-3.07, 7.68, 22.05], [3.28, 11.61, 21.3], [-3.14, 7.73, 19.79], [3.37, 11.55, 19.07], [-5.41, 8.21, 17.77], [0.61, 8.68, 28.94], [-0.83, 7.17, 28.0], [-1.58, 9.15, 27.33], [-0.85, 7.16, 25.81], [-1.6, 9.14, 25.04], [0.49, 8.63, 24.29], [-1.6, 9.15, 22.78], [0.47, 8.65, 22.05], [-0.99, 7.13, 21.27], [0.44, 8.73, 19.79], [-0.85, 7.13, 18.98], [-1.74, 9.15, 18.33], [-1.51, 14.67, 28.94], [-2.95, 13.16, 28.0], [4.08, 4.16, 27.33], [-2.97, 13.15, 25.81], [4.06, 4.15, 25.04], [-1.63, 14.63, 24.29], [4.04, 4.13, 22.78], [-1.65, 14.56, 22.08], [-3.17, 13.1, 21.22], [-1.75, 14.43, 19.82], [-3.35, 13.18, 18.89], [3.87, 4.1, 19.64], [-5.75, 10.18, 28.94], [0.58, 14.16, 28.0], [-0.16, 16.15, 27.33], [0.56, 14.15, 25.81], [-0.18, 16.14, 25.04], [-5.87, 10.13, 24.29], [-0.22, 16.11, 22.78], [-5.92, 10.08, 22.06], [0.38, 14.08, 21.21], [-5.95, 9.89, 19.82], [0.26, 14.15, 18.82], [-0.31, 16.04, 19.73], [-2.22, 11.18, 28.94], [-3.66, 9.66, 28.0], [-4.4, 11.65, 27.33], [-3.68, 9.66, 25.81], [-4.42, 11.64, 25.04], [-2.33, 11.13, 24.29], [-4.47, 11.62, 22.78], [-2.36, 11.12, 22.06], [-3.83, 9.63, 21.27], [-2.36, 11.13, 19.8], [-3.9, 9.64, 19.03], [-4.62, 11.59, 19.68], [-0.81, 1.68, 28.94], [5.53, 5.67, 28.0], [4.78, 7.66, 27.33], [5.51, 5.66, 25.81], [4.77, 7.65, 25.04], [-0.92, 1.64, 24.29], [4.74, 7.64, 22.81], [-0.97, 1.65, 22.13], [5.39, 5.57, 21.37], [-1.0, 1.64, 19.92], [5.41, 5.52, 19.15], [4.89, 7.5, 18.17], [2.73, 2.68, 28.94], [1.29, 1.17, 28.0], [0.54, 3.16, 27.33], [1.27, 1.16, 25.81], [0.53, 3.15, 25.04], [2.61, 2.64, 24.29], [0.5, 3.15, 22.79], [2.56, 2.62, 22.11], [1.12, 1.1, 21.32], [2.4, 2.64, 19.85], [1.05, 1.11, 19.06], [0.42, 3.11, 18.85]], "largest_force_eV_per_A": 0.019}, "notes_on_the_results": {"warnings": ["The joined cell has rearranged, moving an atom of H in YH₂ by 1.6 Å, and another search could end elsewhere."]}, "run_times": ["structure search with the learned potential PET-MAD and D3 (240 atoms): 449 s on 16 vCPUs (AMD EPYC).", "r²SCAN+rVV10 relaxation of a slab in our DFT code, 3 runs (108 to 240 atoms): 119 to 931 s each on 16 vCPUs (Intel Xeon).", "r²SCAN+rVV10 single point of a slab in our DFT code (240 atoms): 360 s on 60 vCPUs (AMD EPYC).", "r²SCAN+rVV10 single point of a slab in our DFT code, 2 runs (108 to 132 atoms): 48 to 195 s each on 16 vCPUs (Intel Xeon)."]}